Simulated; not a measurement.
{"formula": "Rb4Hf3S14", "space_group": "C2/c", "property": "Bader charges", "method": {"name": "r²SCAN+rVV10, with Bader's analysis of the density", "program": "our DFT code", "known_error": "In our tests on over 100 crystals, our DFT code's and VASP's mean charges of an element differed by 0.01 e in the median, and by about 0.3 e at most, in perchlorates, where our DFT code's match a calculation with all the electrons."}, "notes": ["Sites are numbered by element in the order of the structure's list, and are given only where an element's atoms differ by 0.05 e or more.", "A Bader charge is not an oxidation state: in a salt it's usually smaller, and in an alloy it also counts how the atoms share the space.", "Our own script averages the atoms' charges, and gives any maximum of the density on a bond between two like atoms of a non-metal or metalloid to those atoms.", "The values leave out spin–orbit coupling.", "The remaining notes are on the crystal's structure and ground state.", "The gap in r²SCAN+rVV10 is typically 20 to 30% too narrow, by our tests."], "values": {"mean_charges_e": {"Rb": 0.84, "Hf": 2.14, "S": -0.7}, "charges_of_unlike_sites_e": {"S1": -0.6, "S2": -0.62, "S3": -0.65, "S4": -0.61, "S5": -0.61, "S6": -0.61, "S7": -1.2}, "mean_basin_volumes_Å3": {"Rb": 27.7, "Hf": 12.1, "S": 28.4}}, "structure": {"cell": {"a": 21.517, "b": 8.192, "c": 13.322, "beta": 111.12}, "sites": [["Rb", "8f", 0.0638, 0.2417, 0.1458], ["Rb", "8f", 0.2051, 0.3196, 0.6106], ["Hf", "4e", 0, 0.7381, 0.25], ["Hf", "8f", 0.1681, 0.2494, 0.9119], ["S", "8f", 0.0428, 0.344, 0.6017], ["S", "8f", 0.0675, 0.0759, 0.9183], ["S", "8f", 0.0847, 0.4886, 0.8689], ["S", "8f", 0.098, 0.1591, 0.7035], ["S", "8f", 0.1436, 0.0584, 0.3935], ["S", "8f", 0.1702, 0.4759, 0.3313], ["S", "8f", 0.219, 0.2861, 0.1054]], "relaxed_in": "r²SCAN+rVV10", "starting_structure": "a measured one from the Crystallography Open Database"}, "ground_state": {"method": "r²SCAN+rVV10", "program": "our DFT code", "energy_above_hull_meV_per_atom": 0, "magnetic_order": "none"}, "run_times": {"this_property": ["Our DFT code, r²SCAN+rVV10 single point with Bader charges (42 atoms, 36 k-points): 30 s on 16 vCPUs (AMD EPYC)."]}}